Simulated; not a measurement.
{"formula": "CdSnP2", "space_group": "I-42d", "property": "self-trapping of a carrier as a small polaron", "of": {"carrier": "electron"}, "method": {"name": "r²SCAN+rVV10 supercell at one k-point, searched from several distortions in PBEsol, with the carrier's self-interaction avoided by taking its energy from an orbital of the distorted, neutral cell and its forces from a run with a twentieth of it", "program": "VASP 6.6.1, with our DFT code for the permittivities", "known_error": "In 34 cases in oxides and halides, of which only three were free holes, it agreed with measurement on whether a carrier traps itself."}, "notes": ["A starting distortion around a single atom was calculated for Sn, and for no other element.", "The values leave out spin–orbit coupling."], "caution": "The crystal's structure or ground state is in some doubt; see the notes after the results.", "structure": {"cell": {"a": 5.91, "c": 11.553}, "sites": [["Cd", "4a", 0, 0, 0], ["Sn", "4b", 0, 0, 0.5], ["P", "8d", 0.2571, 0.25, 0.125]], "relaxed_in": "r²SCAN+rVV10", "starting_structure": "a calculated one from the Materials Project"}, "values": {"trapping_energy_eV": 0.0}, "ground_state": {"method": "r²SCAN+rVV10", "program": "our DFT code", "energy_above_hull_meV_per_atom": 0, "magnetic_order": "none"}, "notes_on_the_results": {"notes": ["The supercell has 48 atoms, and its images lie 11.0 Å apart. In that cell, at one mean-value k-point, away from Γ, VASP relaxed two starting distortions with PBEsol, in which none bound the electron, and then the likeliest of them with r²SCAN+rVV10. In r²SCAN+rVV10, at that k-point, the undistorted cell's lowest empty orbital is 57% on P, 31% on Sn and 12% on Cd, counting only what lies within spheres about the atoms, which would miss much of it if it is s-like.", "No self-trapped electron was found. From the likeliest starting structure it spread too far to count as localised in both functionals, even when the forces that it exerts on the atoms were artificially increased. So the trapping energy is given as 0. A large polaron, wider than the cell, isn't ruled out.", "The remaining notes are on the crystal's structure and ground state.", "At its size, the gap in r²SCAN+rVV10 is typically 20 to 40% too narrow, by our tests, and can be under half the real one."]}, "run_times": {"this_property": ["Our DFT code, r²SCAN single point, 2 runs (8 atoms): 8 s (75 k-points) and 13 s (200 k-points) on 4 vCPUs (AMD EPYC).", "Our DFT code, r²SCAN single point with band energies, 2 runs (8 atoms, 147 k-points): 9 s (bands at 3 k-points) and 20 s (bands at 70 k-points) on 4 vCPUs (AMD EPYC).", "Our DFT code, r²SCAN DFPT Γ-point phonons, permittivity and Born charges with their ground state (8 atoms, 147 k-points, 147-point k-mesh for the density and further k-points of its own for the field's response): 46 s on 16 vCPUs (AMD EPYC).", "pydefect, finite-size charge corrections, 2 runs: 2 to 3 s each on 4 vCPUs (AMD EPYC)."]}}